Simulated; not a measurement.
{"formula": "CoInGa2", "space_group": "Cmcm", "property": "plasma frequency and Fermi velocity", "method": {"name": "r²SCAN", "program": "The DFT code and BoltzTraP2 26.3.1", "known_error": "In our tests on 28 metals, its plasma frequencies missed the measured ones by 13% in the median and were mostly too high, most of all in the magnets Fe and FeSn, at 1.7 and 2.6 times the measured."}, "notes": ["BoltzTraP2 interpolated the bands from 276 irreducible k-points. The sums over the Fermi surface are at 300 K, without spin–orbit coupling. The plasma frequency is Drude's, unscreened. All electrons are taken to have one mean free path λ, which isn't calculated. Correlations that make electrons heavier are left out.", "The remaining notes are on the crystal's structure and ground state.", "r²SCAN puts the magnetic metals Cr, Fe and Co too low in energy beside many of their compounds, so one that has been made can seem unstable, most of all where that element is among its competing phases."], "structure": {"cell": {"a": 3.586, "b": 9.134, "c": 7.802}, "sites": [["Co", "4c", 0, 0.2308, 0.25], ["In", "4c", 0, 0.9488, 0.25], ["Ga", "8f", 0, 0.347, 0.5484]], "relaxed_in": "r²SCAN", "starting_structure": "a calculated one from the Alexandria database"}, "values": {"plasma_frequency_eV": 4.15, "rms_fermi_velocity_1e5_m_per_s": 5.38, "resistivity_times_mean_free_path_1e-16_ohm_m2": 16.5, "lowest_plasma_frequency_eV": 3.0, "highest_plasma_frequency_eV": 4.79, "resistivity_times_mean_free_path_along_best_axis_1e-16_ohm_m2": 13.0, "resistivity_times_mean_free_path_along_worst_axis_1e-16_ohm_m2": 28.3}, "ground_state": {"method": "r²SCAN", "program": "dft", "energy_above_hull_meV_per_atom": 97, "magnetic_order": "none"}, "notes_on_the_results": {"notes": ["The plasma frequency is 4.79 eV along c, 4.44 along a and 3.00 along b, with a root mean square of 4.15. On their own k-mesh, these sums have 0.36 states per eV and atom at the Fermi level.", "The resistivity times λ is 13.0 × 10⁻¹⁶ Ω m² along c, 14.3 along a and 28.3 along b, with a harmonic mean of 16.5."]}, "run_times": {"this_property": ["r²SCAN single point with band energies (8 atoms, 432 k-points, bands at 120 k-points): 13 s on 4 vCPUs (AMD EPYC).", "r²SCAN single point with band energies, 2 runs (8 atoms, 432 k-points): 9 s (bands at 276 k-points) and 13 s (bands at 320 k-points) on 16 vCPUs (AMD EPYC).", "BoltzTraP2, band interpolation and Boltzmann transport, 2 runs (8 atoms, 4 bands): 7 s (120 irreducible k-points) and 7 s (276 irreducible k-points) on 4 vCPUs (Intel Xeon).", "Together these used 7.7 vCPU-minutes."]}}